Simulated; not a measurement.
{"formula": "K4Cd2PbSn", "space_group": "Amm2", "property": "effective masses", "method": {"name": "r²SCAN without spin–orbit coupling or phonons, as the bare bands' conductivity masses, averaged over each edge's carriers at 300 K", "program": "The DFT code and BoltzTraP2 26.3.1"}, "notes": ["A carrier's mass is the harmonic mean over directions.", "The distance to the next band is the least at one k-point, among the states within 0.1 eV of the edge.", "Spin–orbit coupling on its heavy atoms can change the masses markedly.", "Coordinates of k are in the reciprocal axes of the conventional cell.", "The remaining notes are on the crystal's structure and ground state.", "The ground state's two gaps alone don't show whether spin–orbit coupling has inverted the bands.", "Without spin–orbit coupling, the gap in r²SCAN of a compound of Pb, Bi or Po can be far wider than the real one, as it is in PbTe and Bi₂Te₃."], "caution": "Some of these results are doubtful; see the notes after them.", "structure": {"cell": {"a": 6.479, "b": 10.977, "c": 8.613}, "sites": [["K", "4d", 0, 0.1721, 0], ["K", "4e", 0.5, 0.1735, 0.2891], ["Cd", "4c", 0.2509, 0, 0.6486], ["Pb", "2a", 0, 0, 0.3775], ["Sn", "2b", 0.5, 0, 0.9126]], "relaxed_in": "r²SCAN", "starting_structure": "a calculated one from the Open Quantum Materials Database"}, "values": {"electron_mass_mₑ": 0.51, "electron_masses_by_direction_mₑ": {"along a": 0.26, "along b": 0.68, "along c": 1.9}, "electron_density_of_states_mass_mₑ": 0.78, "effective_density_of_conduction_states_at_300_K_per_cm3": 1.7e+19, "conduction_bottom_at": "Γ", "distance_to_the_next_conduction_band_eV": 0.5, "hole_mass_mₑ": 0.72, "hole_masses_by_direction_mₑ": {"along b": 0.4, "along a": 0.81, "along c": 2.2}, "hole_density_of_states_mass_mₑ": 0.83, "effective_density_of_valence_states_at_300_K_per_cm3": 1.9e+19, "valence_top_at": "zone-boundary point k = (0, 1, 0)", "distance_to_the_next_valence_band_eV": 0.45}, "ground_state": {"method": "r²SCAN", "program": "dft", "energy_above_hull_meV_per_atom": 0, "magnetic_order": "none"}, "notes_on_the_results": {"notes": ["Spin–orbit coupling may invert these bands, which would make these masses false.", "The gap of these bands, 0.14 eV, is well under HSE06's with spin–orbit coupling, 0.27, so a light band's mass is probably too light."], "on_the_method": {"known_error": "These bands' gap is far from HSE06's, which our tests don't cover, and a light band's mass can then be off by a factor of two or more."}}, "run_times": {"this_property": ["r²SCAN single point with band energies, 2 runs (8 atoms, 105 k-points): 17 s (bands at 1 k-point) and 24 s (bands at 39 k-points) on 4 vCPUs (Intel Xeon).", "r²SCAN single point with band energies, 5 runs (8 atoms, 105 k-points): from 13 s (bands at 257 k-points) to 20 s (bands at 320 k-points) on 16 vCPUs (AMD EPYC), summing to 89 s.", "BoltzTraP2, band interpolation and Boltzmann transport (8 atoms, 3 bands, 735 irreducible k-points): 15 s on 4 vCPUs (Intel Xeon).", "Together these used 27 vCPU-minutes."]}}